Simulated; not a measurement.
{"material": "Ta₂Ni on Si(111)", "family": "metallic compounds on silicon and germanium", "design": {"semiconductor": "Si", "face": "(111)", "contact": "Ta2Ni"}, "name": "Ta₂Ni on Si(111)", "semiconductor": "Si", "semiconductor_face": "(111)", "contact": "Ta2Ni", "contact_structure": "relaxed from COD 1524530", "contact_space_group": "I4/mcm", "spin": "none, so any magnetic order is left out", "terminating_element": null, "segregated_element": null, "method": "Periodic cells of alternating semiconductor and contact, each with two interfaces and its own orientation of the contact, which takes the strain. The learned potential PET-MAD chose each cell's endings and arrangement. Our DFT code then relaxed all but the semiconductor's middle in r²SCAN (PAW, 480 eV). A barrier joins r²SCAN's Fermi level to the bulk's HSE06 band edges through the electrostatic potential in that middle, with spin–orbit coupling in the valence edge. It and the interface energy are means of the cell's two interfaces. The interface energy is against the bulk semiconductor and the strained contact, whose strain energy is the learned potential's, at the chemical potentials given, and against the pure element for any added atoms. A relaxation has settled once its forces are under 0.12 eV/Å and the next step promises under 0.03 eV, or once they are under 0.35 eV/Å and two steps have gained under 0.03 eV.", "check_against_measurements": {"summary": "This method failed its comparison with measurements on such contacts. Against published barriers of 12 compound contacts on Si and Ge, half of them sputtered nitrides and most with one reading, it was 0.30 eV off (root mean square). The difference between two contacts was 0.36 eV off, which is worse than the 0.26 eV of predicting none, and had the right sign in only 7 of 18 pairs that differ by 0.2 eV or more. Three of the nitrides, including the worst miss, had an amorphous layer at the interface, which the calculation lacks, but it fails without them too. SiGe and interface energies are unchecked. So these values are this method's, and aren't known to be a real contact's.", "properties": {}}, "notes": ["every interface is clean and at 0 K; the search lets the outer 3 to 4 Å of each crystal mix, which for a reactive metal can take up most or all of the contact, as that may be only 11 Å thick", "the search is short and can miss the lowest arrangement, and the barriers have no image lowering or band bending", "the k-mesh is shifted to leave out the zone's centre, so states at a band's very edge aren't sampled; a negative barrier means that the Fermi level lies in the band, and its size is rough", "VASP supplied the band edges' small steps from the k-mesh to the true extrema, and the spin–orbit shift"], "caution": "Some of these results are doubtful; see the notes after them.", "electron_barrier_eV": 0.56, "hole_barrier_eV": 0.56, "hse06_band_gap_eV": 1.12, "interface_energy_J_per_m2": 0.17, "values_are": "means over the cells", "cells_without_a_result": 0, "barrier_standard_error_eV": 0.07, "barrier_standard_error_is": "from the 0.14 eV by which such a contact's cells usually scatter", "chemical_potentials_against_the_elements_eV": {"Si": 0.0, "Ta": -0.19, "Ni": -0.38}, "cells": [{"contact_face": "(110)", "contact_strains_percent": [5.1, 0.7], "area_angstrom2": 89.7, "formula": "Ni34Si111Ta48", "electron_barrier_eV": 0.53, "hole_barrier_eV": 0.59, "interface_energy_J_per_m2": -0.04, "rough_electron_barriers_at_the_semiconductors_upper_and_lower_faces_from_the_field_in_its_middle_eV": [0.37, 0.68], "depth_of_the_deepest_atom_whose_bonding_differs_from_the_bulks_angstrom": 3.9, "k_mesh": [4, 4, 1], "largest_force_eV_per_angstrom": 0.058, "relaxation_settled": true, "thickest_mixed_layer_angstrom": 2.5, "contact_atoms": 82, "contact_atoms_over_3.6_angstrom_from_the_semiconductors": 40, "structure_from_the_learned_potential": {"lattice_angstrom": [[-1.923, 9.993, 0.0], [-7.693, -6.662, 0.0], [-2.081, -2.048, 37.568]], "species": ["Ta", "Ta", "Ta", "Ta", "Ta", "Ta", "Ta", "Ta", "Ta", "Ta", "Ta", "Ta", "Ni", "Si", "Si", "Si", "Ni", "Ni", "Si", "Ni", "Ni", "Ni", "Ni", "Ni", "Si", "Si", "Si", "Si", "Si", "Si", "Si", "Si", "Ni", "Si", "Ni", "Si", "Si", "Si", "Si", "Si", "Si", "Si", "Si", "Si", "Si", "Si", "Si", "Si", "Si", "Si", "Si", "Si", "Si", "Si", "Si", "Si", "Si", "Si", "Si", "Si", "Si", "Si", "Si", "Si", "Si", "Si", "Si", "Si", "Si", "Si", "Si", "Si", "Si", "Si", "Si", "Si", "Si", "Si", "Si", "Si", "Si", "Si", "Si", "Si", "Si", "Si", "Si", "Si", "Si", "Si", "Si", "Si", "Si", "Si", "Si", "Si", "Si", "Si", "Si", "Si", "Si", "Si", "Si", "Si", "Si", "Si", "Si", "Si", "Si", "Si", "Si", "Si", "Si", "Si", "Si", "Si", "Si", "Si", "Si", "Si", "Si", "Ni", "Si", "Si", "Ni", "Si", "Si", "Si", "Si", "Ni", "Ni", "Ni", "Si", "Ni", "Si", "Ni", "Ni", "Si", "Si", "Si", "Si", "Ta", "Ta", "Ta", "Ta", "Ta", "Ta", "Ta", "Ta", "Ta", "Ta", "Ta", "Ta", "Ta", "Ta", "Ta", "Ta", "Ni", "Ni", "Ni", "Ni", "Ni", "Ni", "Ni", "Ni", "Ta", "Ta", "Ta", "Ta", "Ta", "Ta", "Ta", "Ta", "Ta", "Ta", "Ta", "Ta", "Ta", "Ta", "Ta", "Ta", "Ni", "Ni", "Ni", "Ni", "Ni", "Ni", "Ni", "Ni", "Ta", "Ta", "Ta", "Ta"], "cartesian_positions_angstrom": [[-2.263, 6.279, -14.609], [-4.172, 0.808, -14.645], [-1.258, 1.344, -14.621], [-5.212, 5.756, -14.584], [-7.999, -2.514, -14.603], [-5.106, -2.006, -14.574], [-6.144, 2.931, -14.562], [-9.031, 2.445, -14.517], [-3.173, 3.557, -13.273], [-7.089, 0.212, -13.228], [-6.117, -4.754, -13.21], [-2.205, -1.469, -13.193], [-3.793, 6.024, -12.362], [-1.28, 5.186, -12.346], [-0.449, 0.403, -12.347], [-5.074, 1.797, -12.373], [-5.646, 4.297, -12.327], [-1.825, 7.497, -12.229], [-4.18, -3.118, -12.272], [-4.542, -0.63, -12.352], [-2.708, 1.128, -12.307], [-0.801, 2.822, -12.205], [-6.594, -2.185, -12.245], [-7.542, 2.675, -12.121], [-4.003, 4.489, -10.811], [-8.026, 0.932, -10.606], [-6.105, -0.496, -10.753], [-2.662, -0.492, -10.667], [-6.009, -3.535, -10.606], [-8.376, 4.157, -10.635], [-2.48, 2.733, -10.577], [-3.55, 7.272, -10.545], [-2.219, 9.185, -10.451], [-5.926, 2.946, -10.396], [-4.309, 0.983, -10.364], [-7.674, 0.054, -8.362], [-1.919, 3.258, -8.307], [0.001, -0.018, -8.333], [-3.786, 0.053, -8.323], [-3.808, 6.679, -8.257], [-5.738, -3.309, -8.268], [-5.798, 3.313, -8.107], [-7.701, -2.204, -7.549], [-5.749, 1.075, -7.446], [-3.818, 4.428, -7.492], [-1.888, 7.782, -7.439], [-3.815, -2.174, -7.496], [-7.728, 4.461, -7.444], [-1.877, 1.094, -7.43], [-7.693, -2.221, -5.104], [-1.923, 7.773, -5.104], [-5.77, 1.11, -5.104], [-7.693, 4.442, -5.104], [-1.923, 1.11, -5.104], [-3.846, 4.442, -5.104], [-3.846, -2.221, -5.104], [-5.77, -1.11, -4.318], [-7.693, 2.221, -4.318], [-3.846, 2.221, -4.318], [-5.77, 5.552, -4.318], [-7.693, -4.442, -4.318], [-1.923, 5.552, -4.318], [-1.923, -1.11, -4.318], [-5.77, -1.11, -1.963], [-7.693, 2.221, -1.963], [-3.846, 2.221, -1.963], [-5.77, 5.552, -1.963], [-7.693, -4.442, -1.963], [-1.923, 5.552, -1.963], [-1.923, -1.11, -1.963], [-3.846, 0.0, -1.178], [-5.77, 3.331, -1.178], [-1.923, 3.331, -1.178], [-3.846, 6.662, -1.178], [-5.77, -3.331, -1.178], [-7.693, 0.0, -1.178], [-1.923, 9.993, -1.178], [-3.846, 0.0, 1.178], [-5.77, 3.331, 1.178], [-1.923, 3.331, 1.178], [-3.846, 6.662, 1.178], [-5.77, -3.331, 1.178], [-7.693, 0.0, 1.178], [-1.923, 9.993, 1.178], [-1.923, 1.11, 1.963], [-3.846, 4.442, 1.963], [-7.693, -2.221, 1.963], [-1.923, 7.773, 1.963], [-3.846, -2.221, 1.963], [-5.77, 1.11, 1.963], [-7.693, 4.442, 1.963], [-1.923, 1.11, 4.318], [-3.846, 4.442, 4.318], [-7.693, -2.221, 4.318], [-1.923, 7.773, 4.318], [-3.846, -2.221, 4.318], [-5.77, 1.11, 4.318], [-7.693, 4.442, 4.318], [-7.693, -4.442, 5.104], [-1.923, 5.552, 5.104], [-5.77, -1.11, 5.104], [-7.693, 2.221, 5.104], [-1.923, -1.11, 5.104], [-3.846, 2.221, 5.104], [-5.77, 5.552, 5.104], [-1.944, 5.501, 7.406], [-3.86, 2.199, 7.442], [-5.783, -1.092, 7.465], [-7.744, 2.148, 7.458], [-7.665, -4.422, 7.531], [-5.798, 5.516, 7.496], [-1.93, -1.063, 7.511], [-3.833, 6.668, 8.106], [-5.801, 3.25, 8.246], [-1.943, 3.303, 8.256], [-3.885, 0.021, 8.298], [-7.763, -0.104, 8.32], [-5.729, -3.267, 8.316], [-7.678, -6.653, 8.363], [-3.12, 6.609, 10.31], [-7.738, 1.111, 10.374], [-1.681, -1.008, 10.374], [-5.767, 2.481, 10.496], [-5.412, 5.521, 10.596], [-8.613, -0.894, 10.58], [-1.702, 3.673, 10.573], [-4.305, 0.474, 10.568], [-5.198, -2.793, 10.593], [-9.238, 3.092, 10.704], [-6.903, -2.774, 12.088], [-2.028, 7.466, 12.103], [-4.849, -1.072, 12.115], [-6.184, -5.201, 12.174], [-5.64, 3.968, 12.21], [-3.412, 3.088, 12.196], [-7.607, 2.401, 12.191], [-2.816, 0.681, 12.217], [-7.138, -0.343, 12.238], [-2.527, -1.695, 12.289], [-0.958, 2.214, 12.254], [-3.944, 5.72, 12.436], [-4.426, -3.486, 13.126], [-5.284, 1.43, 13.105], [-1.502, 4.847, 13.115], [-0.45, -0.169, 13.219], [-8.168, 0.92, 14.452], [-7.208, -4.089, 14.488], [-7.228, 3.736, 14.503], [-2.434, 2.08, 14.516], [-6.309, -1.289, 14.517], [-3.4, 7.165, 14.544], [-4.3, 4.208, 14.562], [-3.412, -0.724, 14.559], [-1.447, 4.843, 15.856], [-5.302, 1.491, 15.835], [-0.48, -0.173, 15.91], [-4.366, -3.5, 15.873], [-3.861, 5.67, 16.62], [-7.696, 2.319, 16.61], [-2.899, 0.667, 16.64], [-6.751, -2.674, 16.63], [-1.93, 7.328, 16.624], [-5.781, 3.993, 16.629], [-0.967, 2.332, 16.623], [-4.84, -1.002, 16.641], [-2.419, -1.842, 17.374], [-6.26, -5.173, 17.369], [-3.364, 3.171, 17.354], [-7.238, -0.167, 17.352], [-2.375, 5.889, 18.745], [-6.225, 2.551, 18.741], [-1.395, 0.892, 18.742], [-5.254, -2.452, 18.747], [-5.344, 5.435, 18.747], [-9.194, 2.104, 18.753], [-4.39, 0.448, 18.74], [-8.239, -2.878, 18.742], [-3.372, 3.174, 20.119], [-7.241, -0.166, 20.12], [-2.408, -1.843, 20.138], [-6.263, -5.173, 20.137], [-5.794, 3.992, 20.86], [-1.952, 7.325, 20.883], [-4.808, -0.999, 20.842], [-0.961, 2.335, 20.857], [-3.864, 5.667, 20.876], [-7.715, 2.316, 20.874], [-2.887, 0.672, 20.843], [-6.738, -2.668, 20.855], [-4.336, -3.508, 21.644], [-0.499, -0.166, 21.638], [-5.292, 1.503, 21.596], [-1.467, 4.826, 21.619]]}, "structure_relaxed_in_r2scan": {"lattice_angstrom": [[-1.923, 9.993, 0.0], [-7.693, -6.662, 0.0], [-2.098, -2.028, 37.61]], "species": ["Ta", "Ta", "Ta", "Ta", "Ta", "Ta", "Ta", "Ta", "Ta", "Ta", "Ta", "Ta", "Ni", "Si", "Si", "Si", "Ni", "Ni", "Si", "Ni", "Ni", "Ni", "Ni", "Ni", "Si", "Si", "Si", "Si", "Si", "Si", "Si", "Si", "Ni", "Si", "Ni", "Si", "Si", "Si", "Si", "Si", "Si", "Si", "Si", "Si", "Si", "Si", "Si", "Si", "Si", "Si", "Si", "Si", "Si", "Si", "Si", "Si", "Si", "Si", "Si", "Si", "Si", "Si", "Si", "Si", "Si", "Si", "Si", "Si", "Si", "Si", "Si", "Si", "Si", "Si", "Si", "Si", "Si", "Si", "Si", "Si", "Si", "Si", "Si", "Si", "Si", "Si", "Si", "Si", "Si", "Si", "Si", "Si", "Si", "Si", "Si", "Si", "Si", "Si", "Si", "Si", "Si", "Si", "Si", "Si", "Si", "Si", "Si", "Si", "Si", "Si", "Si", "Si", "Si", "Si", "Si", "Si", "Si", "Si", "Si", "Si", "Si", "Ni", "Si", "Si", "Ni", "Si", "Si", "Si", "Si", "Ni", "Ni", "Ni", "Si", "Ni", "Si", "Ni", "Ni", "Si", "Si", "Si", "Si", "Ta", "Ta", "Ta", "Ta", "Ta", "Ta", "Ta", "Ta", "Ta", "Ta", "Ta", "Ta", "Ta", "Ta", "Ta", "Ta", "Ni", "Ni", "Ni", "Ni", "Ni", "Ni", "Ni", "Ni", "Ta", "Ta", "Ta", "Ta", "Ta", "Ta", "Ta", "Ta", "Ta", "Ta", "Ta", "Ta", "Ta", "Ta", "Ta", "Ta", "Ni", "Ni", "Ni", "Ni", "Ni", "Ni", "Ni", "Ni", "Ta", "Ta", "Ta", "Ta"], "cartesian_positions_angstrom": [[-2.231, 6.234, -14.602], [-4.195, 0.759, -14.646], [-1.229, 1.293, -14.607], [-5.213, 5.708, -14.588], [-7.994, -2.558, -14.62], [-5.083, -2.068, -14.56], [-6.106, 2.878, -14.568], [-9.014, 2.374, -14.486], [-3.141, 3.537, -13.243], [-7.037, 0.201, -13.204], [-6.098, -4.782, -13.186], [-2.152, -1.507, -13.143], [-3.807, 5.983, -12.381], [-1.218, 5.162, -12.367], [-0.416, 0.368, -12.34], [-5.039, 1.813, -12.371], [-5.621, 4.246, -12.353], [-1.798, 7.42, -12.205], [-4.116, -3.156, -12.26], [-4.495, -0.664, -12.388], [-2.695, 1.09, -12.338], [-0.807, 2.796, -12.245], [-6.588, -2.229, -12.286], [-7.467, 2.648, -12.112], [-3.994, 4.421, -10.83], [-7.964, 0.889, -10.638], [-6.064, -0.549, -10.802], [-2.609, -0.491, -10.665], [-5.905, -3.548, -10.632], [-8.338, 4.128, -10.645], [-2.468, 2.677, -10.612], [-3.534, 7.231, -10.569], [-2.232, 9.176, -10.436], [-5.878, 2.881, -10.365], [-4.273, 0.94, -10.386], [-7.682, 0.064, -8.343], [-1.932, 3.265, -8.331], [-0.008, 0.005, -8.328], [-3.804, 0.069, -8.3], [-3.824, 6.685, -8.271], [-5.738, -3.318, -8.271], [-5.816, 3.32, -8.088], [-7.706, -2.207, -7.562], [-5.756, 1.081, -7.426], [-3.822, 4.433, -7.494], [-1.905, 7.792, -7.447], [-3.826, -2.166, -7.496], [-7.739, 4.468, -7.435], [-1.892, 1.107, -7.43], [-7.693, -2.221, -5.104], [-1.923, 7.773, -5.104], [-5.77, 1.11, -5.104], [-7.693, 4.442, -5.104], [-1.923, 1.11, -5.104], [-3.846, 4.442, -5.104], [-3.846, -2.221, -5.104], [-5.77, -1.11, -4.318], [-7.693, 2.221, -4.318], [-3.846, 2.221, -4.318], [-5.77, 5.552, -4.318], [-7.693, -4.442, -4.318], [-1.923, 5.552, -4.318], [-1.923, -1.11, -4.318], [-5.77, -1.11, -1.963], [-7.693, 2.221, -1.963], [-3.846, 2.221, -1.963], [-5.77, 5.552, -1.963], [-7.693, -4.442, -1.963], [-1.923, 5.552, -1.963], [-1.923, -1.11, -1.963], [-3.846, 0.0, -1.178], [-5.77, 3.331, -1.178], [-1.923, 3.331, -1.178], [-3.846, 6.662, -1.178], [-5.77, -3.331, -1.178], [-7.693, 0.0, -1.178], [-1.923, 9.993, -1.178], [-3.846, 0.0, 1.178], [-5.77, 3.331, 1.178], [-1.923, 3.331, 1.178], [-3.846, 6.662, 1.178], [-5.77, -3.331, 1.178], [-7.693, 0.0, 1.178], [-1.923, 9.993, 1.178], [-1.923, 1.11, 1.963], [-3.846, 4.442, 1.963], [-7.693, -2.221, 1.963], [-1.923, 7.773, 1.963], [-3.846, -2.221, 1.963], [-5.77, 1.11, 1.963], [-7.693, 4.442, 1.963], [-1.923, 1.11, 4.318], [-3.846, 4.442, 4.318], [-7.693, -2.221, 4.318], [-1.923, 7.773, 4.318], [-3.846, -2.221, 4.318], [-5.77, 1.11, 4.318], [-7.693, 4.442, 4.318], [-7.693, -4.442, 5.104], [-1.923, 5.552, 5.104], [-5.77, -1.11, 5.104], [-7.693, 2.221, 5.104], [-1.923, -1.11, 5.104], [-3.846, 2.221, 5.104], [-5.77, 5.552, 5.104], [-1.947, 5.547, 7.428], [-3.874, 2.248, 7.429], [-5.79, -1.065, 7.456], [-7.738, 2.192, 7.451], [-7.671, -4.412, 7.53], [-5.802, 5.563, 7.482], [-1.963, -1.004, 7.52], [-3.855, 6.721, 8.14], [-5.806, 3.299, 8.258], [-1.949, 3.323, 8.232], [-3.928, 0.095, 8.307], [-7.738, -0.04, 8.304], [-5.734, -3.244, 8.308], [-7.675, -6.652, 8.376], [-3.046, 6.198, 10.294], [-7.773, 1.009, 10.49], [-1.61, -1.58, 9.938], [-5.801, 2.55, 10.519], [-5.384, 5.395, 10.628], [-8.576, -1.033, 10.54], [-1.736, 3.557, 10.56], [-4.376, 0.499, 10.592], [-5.135, -2.853, 10.58], [-9.439, 2.917, 10.72], [-6.87, -2.956, 12.04], [-2.08, 7.428, 11.977], [-4.774, -1.134, 12.077], [-6.179, -5.207, 12.255], [-5.602, 3.922, 12.288], [-3.414, 3.025, 12.218], [-7.641, 2.538, 12.065], [-2.847, 0.693, 12.244], [-7.04, -0.545, 12.15], [-2.457, -1.706, 12.169], [-0.954, 2.155, 12.304], [-3.902, 5.682, 12.459], [-4.337, -3.525, 13.099], [-5.348, 1.38, 13.028], [-1.479, 4.771, 13.063], [-0.456, -0.214, 13.192], [-8.141, 0.876, 14.353], [-7.187, -4.133, 14.534], [-7.225, 3.676, 14.498], [-2.432, 2.049, 14.536], [-6.3, -1.32, 14.478], [-3.378, 7.138, 14.515], [-4.275, 4.191, 14.576], [-3.367, -0.767, 14.492], [-1.428, 4.816, 15.806], [-5.292, 1.444, 15.78], [-0.478, -0.191, 15.864], [-4.328, -3.527, 15.834], [-3.843, 5.65, 16.63], [-7.689, 2.27, 16.592], [-2.896, 0.628, 16.638], [-6.728, -2.709, 16.628], [-1.91, 7.302, 16.604], [-5.774, 3.956, 16.619], [-0.964, 2.313, 16.648], [-4.822, -1.033, 16.605], [-2.408, -1.856, 17.393], [-6.237, -5.208, 17.399], [-3.373, 3.134, 17.374], [-7.226, -0.2, 17.363], [-2.358, 5.873, 18.761], [-6.215, 2.525, 18.748], [-1.39, 0.862, 18.767], [-5.236, -2.472, 18.756], [-5.331, 5.406, 18.771], [-9.183, 2.072, 18.76], [-4.384, 0.411, 18.749], [-8.219, -2.904, 18.758], [-3.376, 3.152, 20.108], [-7.232, -0.2, 20.12], [-2.397, -1.865, 20.14], [-6.252, -5.194, 20.138], [-5.785, 3.971, 20.903], [-1.953, 7.302, 20.922], [-4.806, -1.029, 20.896], [-0.957, 2.314, 20.883], [-3.854, 5.648, 20.916], [-7.704, 2.287, 20.896], [-2.886, 0.648, 20.88], [-6.721, -2.707, 20.894], [-4.32, -3.529, 21.719], [-0.485, -0.184, 21.707], [-5.286, 1.475, 21.654], [-1.449, 4.801, 21.672]]}}, {"contact_face": "(211)", "contact_strains_percent": [1.8, -2.1], "area_angstrom2": 76.9, "formula": "Ni28Si92Ta47", "electron_barrier_eV": 0.62, "hole_barrier_eV": 0.5, "interface_energy_J_per_m2": 0.22, "rough_electron_barriers_at_the_semiconductors_upper_and_lower_faces_from_the_field_in_its_middle_eV": [0.55, 0.68], "depth_of_the_deepest_atom_whose_bonding_differs_from_the_bulks_angstrom": 3.9, "k_mesh": [4, 4, 1], "largest_force_eV_per_angstrom": 0.049, "relaxation_settled": true, "thickest_mixed_layer_angstrom": 2.3, "contact_atoms": 75, "contact_atoms_over_3.6_angstrom_from_the_semiconductors": 45, "structure_from_the_learned_potential": {"lattice_angstrom": [[-3.846, -6.662, 0.0], [7.693, -6.662, 0.0], [2.613, -4.432, 37.438]], "species": ["Ta", "Ta", "Ta", "Ta", "Ta", "Ta", "Ni", "Ni", "Ni", "Ni", "Ta", "Ta", "Si", "Ta", "Ta", "Ta", "Ta", "Ta", "Ni", "Ni", "Si", "Si", "Si", "Si", "Si", "Ni", "Si", "Si", "Ni", "Si", "Si", "Si", "Si", "Si", "Si", "Si", "Si", "Si", "Si", "Si", "Si", "Si", "Si", "Si", "Si", "Si", "Si", "Si", "Si", "Si", "Si", "Si", "Si", "Si", "Si", "Si", "Si", "Si", "Si", "Si", "Si", "Si", "Si", "Si", "Si", "Si", "Si", "Si", "Si", "Si", "Si", "Si", "Si", "Si", "Si", "Si", "Si", "Si", "Si", "Si", "Si", "Si", "Si", "Si", "Si", "Si", "Si", "Si", "Si", "Si", "Si", "Si", "Si", "Si", "Si", "Si", "Si", "Si", "Si", "Si", "Si", "Si", "Si", "Ni", "Si", "Si", "Si", "Si", "Si", "Ni", "Si", "Si", "Si", "Si", "Si", "Ni", "Ni", "Ta", "Ta", "Ta", "Ta", "Ta", "Ta", "Ta", "Ta", "Ni", "Ni", "Ni", "Ni", "Ta", "Ta", "Ta", "Ta", "Ta", "Ta", "Ta", "Ta", "Ni", "Ni", "Ni", "Ni", "Ta", "Ta", "Ta", "Ta", "Ta", "Ta", "Ta", "Ta", "Ni", "Ni", "Ni", "Ni", "Ta", "Ta", "Ta", "Ta", "Ta", "Ta", "Ta", "Ta", "Ni", "Ni", "Ni", "Ni", "Ta", "Ta"], "cartesian_positions_angstrom": [[6.336, -7.413, -15.126], [2.543, -4.082, -15.103], [-0.142, -5.293, -15.021], [3.72, -8.585, -14.991], [4.46, -11.76, -14.676], [0.622, -8.407, -14.556], [0.322, -2.715, -14.526], [4.127, -6.076, -14.437], [6.171, -5.552, -13.32], [2.313, -2.223, -13.189], [-1.747, -3.247, -13.114], [2.002, -6.512, -12.881], [0.912, -4.108, -12.886], [2.732, -9.772, -12.724], [-1.114, -6.389, -12.659], [0.047, -0.845, -12.652], [3.884, -4.257, -12.553], [4.692, -7.442, -12.365], [4.349, -11.686, -11.92], [0.49, -8.397, -11.737], [6.109, -5.591, -11.112], [-0.228, -2.821, -11.008], [2.194, -2.032, -10.919], [4.736, -9.663, -10.788], [2.638, -8.088, -10.731], [1.61, -4.316, -10.676], [0.442, -6.4, -10.466], [3.472, -5.828, -10.468], [-1.298, -4.694, -10.53], [1.352, -10.125, -10.406], [-2.767, -6.574, -10.354], [1.877, -3.381, -8.458], [-1.937, -3.357, -8.453], [3.829, -6.583, -8.23], [-3.744, -6.692, -8.218], [0.071, -6.686, -8.166], [1.856, -10.01, -8.142], [3.848, -8.874, -7.536], [-0.004, -2.266, -7.524], [-1.872, -5.531, -7.456], [5.825, -5.584, -7.469], [-0.092, -8.923, -7.455], [1.932, -5.513, -7.399], [0.0, -2.221, -5.104], [5.77, -5.552, -5.104], [0.0, -8.883, -5.104], [-1.923, -5.552, -5.104], [3.846, -8.883, -5.104], [1.923, -5.552, -5.104], [-1.923, -7.773, -4.318], [3.846, -11.104, -4.318], [1.923, -7.773, -4.318], [0.0, -4.442, -4.318], [5.77, -7.773, -4.318], [3.846, -4.442, -4.318], [-1.923, -7.773, -1.963], [3.846, -11.104, -1.963], [1.923, -7.773, -1.963], [0.0, -4.442, -1.963], [5.77, -7.773, -1.963], [3.846, -4.442, -1.963], [0.0, -6.662, -1.178], [5.77, -9.993, -1.178], [3.846, -6.662, -1.178], [1.923, -3.331, -1.178], [0.0, 0.0, -1.178], [1.923, -9.993, -1.178], [0.0, -6.662, 1.178], [5.77, -9.993, 1.178], [3.846, -6.662, 1.178], [1.923, -3.331, 1.178], [0.0, 0.0, 1.178], [1.923, -9.993, 1.178], [1.923, -5.552, 1.963], [0.0, -2.221, 1.963], [5.77, -5.552, 1.963], [0.0, -8.883, 1.963], [-1.923, -5.552, 1.963], [3.846, -8.883, 1.963], [1.923, -5.552, 4.318], [0.0, -2.221, 4.318], [5.77, -5.552, 4.318], [0.0, -8.883, 4.318], [-1.923, -5.552, 4.318], [3.846, -8.883, 4.318], [3.846, -4.442, 5.104], [-1.923, -7.773, 5.104], [3.846, -11.104, 5.104], [1.923, -7.773, 5.104], [0.0, -4.442, 5.104], [5.77, -7.773, 5.104], [-1.913, -7.741, 7.377], [1.884, -7.798, 7.418], [5.725, -7.836, 7.45], [0.034, -4.506, 7.476], [3.887, -4.476, 7.542], [3.803, -11.084, 7.58], [7.655, -6.722, 8.108], [1.904, -3.262, 8.198], [3.792, -6.735, 8.238], [-1.849, -3.38, 8.272], [-0.004, -6.726, 8.29], [1.913, -9.885, 8.5], [3.659, -3.599, 9.751], [0.223, -0.603, 10.348], [1.898, -2.282, 10.442], [-1.021, -3.479, 10.5], [3.196, -7.088, 10.5], [-0.013, -7.299, 10.645], [1.8, -8.982, 10.725], [3.643, -10.454, 10.994], [-2.167, -5.53, 10.99], [5.212, -4.57, 11.105], [2.239, -4.924, 11.163], [5.792, -7.961, 11.28], [-0.022, -5.149, 11.85], [3.804, -8.482, 12.15], [-0.338, -9.476, 12.424], [3.386, -12.683, 12.531], [0.388, -2.534, 12.613], [1.557, -7.145, 12.795], [4.198, -5.997, 12.913], [5.448, -10.424, 12.948], [-1.512, -6.942, 13.232], [2.292, -10.232, 13.362], [1.963, -4.616, 13.364], [5.828, -7.944, 13.489], [0.181, -0.755, 14.587], [3.983, -4.087, 14.649], [-0.148, -5.056, 14.749], [3.7, -8.359, 14.888], [0.569, -8.236, 15.136], [4.43, -11.58, 15.206], [1.784, -2.752, 15.181], [5.661, -6.077, 15.32], [2.505, -5.948, 15.579], [-1.29, -2.638, 15.598], [2.2, -10.232, 15.859], [-1.633, -6.92, 15.784], [4.253, -9.729, 17.035], [0.39, -6.389, 16.99], [3.911, -4.024, 17.239], [0.083, -0.699, 17.216], [4.645, -7.232, 17.585], [0.801, -3.89, 17.526], [2.029, -8.374, 17.651], [-1.804, -5.062, 17.659], [2.767, -11.598, 18.001], [-1.083, -8.259, 17.968], [-1.396, -2.558, 18.208], [2.435, -5.877, 18.194], [0.633, -2.038, 19.4], [4.481, -5.371, 19.416], [4.16, -9.667, 19.64], [0.302, -6.326, 19.616], [-2.81, -6.198, 19.982], [1.029, -9.532, 19.946], [6.132, -7.361, 20.053], [2.267, -4.025, 20.038], [-0.85, -3.898, 20.388], [2.998, -7.226, 20.354], [-1.175, -8.192, 20.591], [2.688, -11.538, 20.616], [0.87, -7.68, 21.774], [4.711, -11.014, 21.852], [0.526, -1.948, 22.023], [4.399, -5.286, 22.028]]}, "structure_relaxed_in_r2scan": {"lattice_angstrom": [[-3.846, -6.662, 0.0], [7.693, -6.662, 0.0], [2.535, -4.468, 37.54]], "species": ["Ta", "Ta", "Ta", "Ta", "Ta", "Ta", "Ni", "Ni", "Ni", "Ni", "Ta", "Ta", "Si", "Ta", "Ta", "Ta", "Ta", "Ta", "Ni", "Ni", "Si", "Si", "Si", "Si", "Si", "Ni", "Si", "Si", "Ni", "Si", "Si", "Si", "Si", "Si", "Si", "Si", "Si", "Si", "Si", "Si", "Si", "Si", "Si", "Si", "Si", "Si", "Si", "Si", "Si", "Si", "Si", "Si", "Si", "Si", "Si", "Si", "Si", "Si", "Si", "Si", "Si", "Si", "Si", "Si", "Si", "Si", "Si", "Si", "Si", "Si", "Si", "Si", "Si", "Si", "Si", "Si", "Si", "Si", "Si", "Si", "Si", "Si", "Si", "Si", "Si", "Si", "Si", "Si", "Si", "Si", "Si", "Si", "Si", "Si", "Si", "Si", "Si", "Si", "Si", "Si", "Si", "Si", "Si", "Ni", "Si", "Si", "Si", "Si", "Si", "Ni", "Si", "Si", "Si", "Si", "Si", "Ni", "Ni", "Ta", "Ta", "Ta", "Ta", "Ta", "Ta", "Ta", "Ta", "Ni", "Ni", "Ni", "Ni", "Ta", "Ta", "Ta", "Ta", "Ta", "Ta", "Ta", "Ta", "Ni", "Ni", "Ni", "Ni", "Ta", "Ta", "Ta", "Ta", "Ta", "Ta", "Ta", "Ta", "Ni", "Ni", "Ni", "Ni", "Ta", "Ta", "Ta", "Ta", "Ta", "Ta", "Ta", "Ta", "Ni", "Ni", "Ni", "Ni", "Ta", "Ta"], "cartesian_positions_angstrom": [[6.348, -7.424, -15.168], [2.568, -4.115, -15.125], [-0.125, -5.322, -15.056], [3.738, -8.598, -15.003], [4.505, -11.786, -14.688], [0.637, -8.446, -14.574], [0.354, -2.732, -14.579], [4.156, -6.098, -14.461], [6.192, -5.546, -13.352], [2.321, -2.271, -13.183], [-1.724, -3.216, -13.163], [2.038, -6.55, -12.96], [0.926, -4.177, -12.924], [2.71, -9.784, -12.754], [-1.119, -6.436, -12.7], [0.053, -0.835, -12.705], [3.861, -4.302, -12.549], [4.708, -7.454, -12.342], [4.364, -11.658, -11.965], [0.474, -8.377, -11.778], [6.167, -5.605, -11.112], [-0.181, -2.804, -11.081], [2.226, -2.008, -10.892], [4.81, -9.66, -10.82], [2.63, -8.108, -10.793], [1.55, -4.329, -10.673], [0.446, -6.424, -10.46], [3.348, -5.842, -10.436], [-1.24, -4.713, -10.647], [1.348, -10.116, -10.429], [-2.749, -6.562, -10.388], [1.848, -3.386, -8.456], [-1.974, -3.341, -8.454], [3.831, -6.568, -8.228], [-3.736, -6.678, -8.239], [0.065, -6.711, -8.161], [1.843, -10.0, -8.156], [3.826, -8.857, -7.519], [-0.03, -2.257, -7.534], [-1.865, -5.525, -7.453], [5.829, -5.571, -7.473], [-0.112, -8.937, -7.45], [1.923, -5.519, -7.394], [0.0, -2.221, -5.104], [5.77, -5.552, -5.104], [0.0, -8.883, -5.104], [-1.923, -5.552, -5.104], [3.846, -8.883, -5.104], [1.923, -5.552, -5.104], [-1.923, -7.773, -4.318], [3.846, -11.104, -4.318], [1.923, -7.773, -4.318], [0.0, -4.442, -4.318], [5.77, -7.773, -4.318], [3.846, -4.442, -4.318], [-1.923, -7.773, -1.963], [3.846, -11.104, -1.963], [1.923, -7.773, -1.963], [0.0, -4.442, -1.963], [5.77, -7.773, -1.963], [3.846, -4.442, -1.963], [0.0, -6.662, -1.178], [5.77, -9.993, -1.178], [3.846, -6.662, -1.178], [1.923, -3.331, -1.178], [0.0, 0.0, -1.178], [1.923, -9.993, -1.178], [0.0, -6.662, 1.178], [5.77, -9.993, 1.178], [3.846, -6.662, 1.178], [1.923, -3.331, 1.178], [0.0, 0.0, 1.178], [1.923, -9.993, 1.178], [1.923, -5.552, 1.963], [0.0, -2.221, 1.963], [5.77, -5.552, 1.963], [0.0, -8.883, 1.963], [-1.923, -5.552, 1.963], [3.846, -8.883, 1.963], [1.923, -5.552, 4.318], [0.0, -2.221, 4.318], [5.77, -5.552, 4.318], [0.0, -8.883, 4.318], [-1.923, -5.552, 4.318], [3.846, -8.883, 4.318], [3.846, -4.442, 5.104], [-1.923, -7.773, 5.104], [3.846, -11.104, 5.104], [1.923, -7.773, 5.104], [0.0, -4.442, 5.104], [5.77, -7.773, 5.104], [-1.912, -7.739, 7.373], [1.894, -7.793, 7.422], [5.729, -7.828, 7.46], [0.047, -4.505, 7.469], [3.898, -4.457, 7.527], [3.813, -11.063, 7.564], [7.666, -6.698, 8.095], [1.915, -3.26, 8.188], [3.794, -6.708, 8.256], [-1.826, -3.377, 8.287], [-0.001, -6.727, 8.301], [1.924, -9.889, 8.479], [3.64, -3.604, 9.757], [0.281, -0.543, 10.339], [1.891, -2.263, 10.453], [-0.875, -3.46, 10.487], [3.25, -7.079, 10.529], [0.014, -7.346, 10.631], [1.877, -8.987, 10.721], [3.658, -10.427, 11.086], [-2.163, -5.454, 11.006], [5.212, -4.551, 11.113], [2.246, -4.898, 11.177], [5.873, -7.982, 11.329], [0.0, -5.17, 11.825], [3.862, -8.457, 12.185], [-0.318, -9.462, 12.422], [3.386, -12.641, 12.528], [0.424, -2.506, 12.671], [1.589, -7.125, 12.771], [4.236, -5.968, 12.929], [5.527, -10.394, 12.988], [-1.524, -6.926, 13.198], [2.3, -10.209, 13.392], [1.958, -4.6, 13.39], [5.826, -7.916, 13.55], [0.178, -0.742, 14.612], [3.98, -4.077, 14.682], [-0.152, -5.054, 14.74], [3.703, -8.343, 14.916], [0.568, -8.219, 15.127], [4.429, -11.573, 15.202], [1.784, -2.73, 15.226], [5.653, -6.068, 15.355], [2.489, -5.938, 15.599], [-1.304, -2.635, 15.645], [2.186, -10.226, 15.893], [-1.638, -6.91, 15.801], [4.228, -9.733, 17.07], [0.369, -6.393, 17.015], [3.904, -4.038, 17.294], [0.078, -0.706, 17.269], [4.636, -7.24, 17.634], [0.784, -3.906, 17.559], [1.984, -8.39, 17.677], [-1.83, -5.086, 17.694], [2.735, -11.607, 18.052], [-1.112, -8.271, 18.012], [-1.42, -2.575, 18.25], [2.416, -5.898, 18.223], [0.594, -2.062, 19.455], [4.432, -5.396, 19.485], [4.13, -9.709, 19.691], [0.277, -6.36, 19.647], [-2.837, -6.223, 20.027], [1.009, -9.564, 19.998], [6.078, -7.396, 20.128], [2.218, -4.053, 20.085], [-0.905, -3.934, 20.432], [2.951, -7.268, 20.406], [-1.211, -8.235, 20.654], [2.642, -11.587, 20.669], [0.82, -7.728, 21.828], [4.651, -11.072, 21.911], [0.473, -2.01, 22.075], [4.359, -5.354, 22.119]]}}, {"contact_face": "(211)", "contact_strains_percent": [1.8, -2.1], "area_angstrom2": 76.9, "formula": "Ni27Si92Ta47", "electron_barrier_eV": 0.49, "hole_barrier_eV": 0.63, "interface_energy_J_per_m2": 0.25, "rough_electron_barriers_at_the_semiconductors_upper_and_lower_faces_from_the_field_in_its_middle_eV": [0.62, 0.37], "depth_of_the_deepest_atom_whose_bonding_differs_from_the_bulks_angstrom": 3.9, "k_mesh": [4, 4, 1], "largest_force_eV_per_angstrom": 0.101, "relaxation_settled": true, "thickest_mixed_layer_angstrom": 2.8, "contact_atoms": 74, "contact_atoms_over_3.6_angstrom_from_the_semiconductors": 42, "structure_from_the_learned_potential": {"lattice_angstrom": [[-3.846, -6.662, 0.0], [7.693, -6.662, 0.0], [-3.232, 3.529, 37.065]], "species": ["Ta", "Ta", "Ta", "Ta", "Ta", "Ta", "Ni", "Ni", "Ni", "Ni", "Ta", "Ta", "Si", "Ta", "Ta", "Ta", "Ta", "Ta", "Ni", "Ni", "Si", "Si", "Si", "Si", "Si", "Si", "Si", "Si", "Ni", "Si", "Ta", "Si", "Si", "Si", "Si", "Si", "Si", "Si", "Si", "Si", "Si", "Si", "Si", "Si", "Si", "Si", "Si", "Si", "Si", "Si", "Si", "Si", "Si", "Si", "Si", "Si", "Si", "Si", "Si", "Si", "Si", "Si", "Si", "Si", "Si", "Si", "Si", "Si", "Si", "Si", "Si", "Si", "Si", "Si", "Si", "Si", "Si", "Si", "Si", "Si", "Si", "Si", "Si", "Si", "Si", "Si", "Si", "Si", "Si", "Si", "Si", "Si", "Si", "Si", "Si", "Si", "Si", "Si", "Si", "Si", "Si", "Si", "Si", "Si", "Si", "Ni", "Si", "Si", "Si", "Si", "Ni", "Si", "Si", "Si", "Ni", "Ni", "Ta", "Ta", "Ta", "Ta", "Ta", "Si", "Ta", "Ta", "Ni", "Ni", "Ni", "Ni", "Ta", "Ta", "Ta", "Ta", "Ta", "Ta", "Ta", "Ta", "Ni", "Ni", "Ni", "Ni", "Ta", "Ta", "Ta", "Ta", "Ta", "Ta", "Ta", "Ta", "Ni", "Ni", "Ni", "Ni", "Ta", "Ta", "Ta", "Ta", "Ta", "Ta", "Ta", "Ta", "Ni", "Ni", "Ni", "Ni", "Ta", "Ta"], "cartesian_positions_angstrom": [[0.368, -8.985, -14.987], [-3.462, -5.67, -14.932], [3.01, -7.785, -14.924], [-0.846, -4.457, -14.849], [2.289, -4.595, -14.492], [6.102, -7.976, -14.478], [2.584, -10.366, -14.343], [-1.263, -6.97, -14.305], [0.554, -0.832, -13.036], [0.62, -10.796, -13.0], [0.893, -6.469, -12.942], [4.63, -9.852, -12.898], [2.057, -8.958, -12.707], [3.805, -6.731, -12.507], [0.158, -3.264, -12.59], [2.658, -12.275, -12.518], [-0.855, -8.75, -12.452], [-1.783, -5.627, -12.164], [2.374, -4.542, -11.805], [6.126, -8.085, -11.707], [4.387, -4.43, -10.733], [-3.437, -7.28, -10.729], [1.536, -7.908, -10.685], [3.989, -11.236, -10.639], [0.501, -5.075, -10.644], [-1.583, -3.457, -10.601], [1.664, -2.858, -10.362], [-0.75, -7.184, -10.383], [2.826, -6.153, -10.056], [5.276, -6.622, -10.263], [3.83, -8.77, -10.019], [1.752, -10.05, -8.746], [1.886, -5.538, -7.57], [3.853, -13.316, -8.362], [3.928, -6.674, -8.164], [-1.889, -3.302, -8.233], [1.889, -3.243, -8.095], [-0.106, -6.682, -8.168], [5.833, -5.461, -7.51], [3.787, -8.921, -7.45], [-1.996, -5.525, -7.444], [0.058, -8.912, -7.448], [-0.032, -2.133, -7.398], [0.0, -2.221, -5.104], [5.77, -5.552, -5.104], [0.0, -8.883, -5.104], [-1.923, -5.552, -5.104], [3.846, -8.883, -5.104], [1.923, -5.552, -5.104], [-1.923, -7.773, -4.318], [3.846, -11.104, -4.318], [1.923, -7.773, -4.318], [0.0, -4.442, -4.318], [5.77, -7.773, -4.318], [3.846, -4.442, -4.318], [-1.923, -7.773, -1.963], [3.846, -11.104, -1.963], [1.923, -7.773, -1.963], [0.0, -4.442, -1.963], [5.77, -7.773, -1.963], [3.846, -4.442, -1.963], [0.0, -6.662, -1.178], [5.77, -9.993, -1.178], [3.846, -6.662, -1.178], [1.923, -3.331, -1.178], [0.0, 0.0, -1.178], [1.923, -9.993, -1.178], [0.0, -6.662, 1.178], [5.77, -9.993, 1.178], [3.846, -6.662, 1.178], [1.923, -3.331, 1.178], [0.0, 0.0, 1.178], [1.923, -9.993, 1.178], [1.923, -5.552, 1.963], [0.0, -2.221, 1.963], [5.77, -5.552, 1.963], [0.0, -8.883, 1.963], [-1.923, -5.552, 1.963], [3.846, -8.883, 1.963], [1.923, -5.552, 4.318], [0.0, -2.221, 4.318], [5.77, -5.552, 4.318], [0.0, -8.883, 4.318], [-1.923, -5.552, 4.318], [3.846, -8.883, 4.318], [3.846, -4.442, 5.104], [-1.923, -7.773, 5.104], [3.846, -11.104, 5.104], [1.923, -7.773, 5.104], [0.0, -4.442, 5.104], [5.77, -7.773, 5.104], [3.905, -11.126, 7.414], [0.03, -4.428, 7.442], [-2.045, -7.816, 7.442], [3.814, -4.463, 7.473], [1.902, -7.796, 7.493], [5.734, -7.709, 7.57], [-0.102, -6.699, 8.049], [1.966, -10.06, 8.139], [-1.888, -3.32, 8.214], [1.923, -3.334, 8.383], [3.838, -13.263, 8.419], [3.747, -6.645, 8.459], [-0.55, -6.923, 10.297], [2.67, -10.381, 10.334], [2.29, -6.977, 10.492], [0.483, -2.169, 10.539], [-1.58, -3.404, 10.549], [3.812, -5.343, 10.669], [4.217, -8.328, 10.74], [2.32, -3.486, 10.673], [0.837, -5.092, 10.868], [3.956, -12.613, 10.824], [0.37, -8.979, 10.964], [-1.526, -5.433, 11.676], [2.327, -8.93, 11.983], [6.433, -7.906, 12.27], [1.822, -11.505, 12.506], [-1.905, -7.951, 12.484], [4.517, -10.243, 12.662], [0.77, -6.868, 12.738], [2.692, -4.59, 12.812], [0.058, -3.663, 12.964], [3.775, -7.003, 12.985], [0.26, -9.407, 13.187], [4.126, -12.704, 13.115], [5.95, -6.568, 14.385], [2.1, -3.173, 14.426], [-1.424, -5.549, 14.53], [2.41, -8.929, 14.625], [5.534, -9.081, 14.915], [0.466, -1.21, 14.981], [1.686, -5.73, 15.043], [4.341, -4.561, 15.078], [-0.277, -7.98, 15.367], [3.595, -11.355, 15.338], [0.053, -3.709, 15.56], [3.909, -7.073, 15.586], [-1.978, -4.237, 16.764], [1.87, -7.577, 16.807], [2.183, -3.266, 17.017], [6.039, -6.603, 16.993], [-2.387, -6.734, 17.301], [1.474, -10.073, 17.355], [0.21, -5.567, 17.438], [4.079, -8.914, 17.413], [-0.501, -2.364, 17.739], [3.35, -5.704, 17.767], [3.672, -11.409, 17.966], [-0.18, -8.08, 17.976], [5.481, -5.265, 19.188], [1.63, -1.922, 19.178], [-1.892, -4.299, 19.386], [1.954, -7.644, 19.412], [5.073, -7.761, 19.734], [1.238, -4.429, 19.72], [-3.86, -6.601, 19.801], [-0.007, -9.938, 19.838], [3.115, -10.068, 20.161], [-0.734, -6.735, 20.138], [3.432, -5.771, 20.377], [-0.418, -2.422, 20.354], [1.393, -6.296, 21.572], [5.24, -9.596, 21.565], [5.564, -5.317, 21.82], [1.707, -2.02, 21.806]]}, "structure_relaxed_in_r2scan": {"lattice_angstrom": [[-3.846, -6.662, 0.0], [7.693, -6.662, 0.0], [-3.186, 3.563, 37.219]], "species": ["Ta", "Ta", "Ta", "Ta", "Ta", "Ta", "Ni", "Ni", "Ni", "Ni", "Ta", "Ta", "Si", "Ta", "Ta", "Ta", "Ta", "Ta", "Ni", "Ni", "Si", "Si", "Si", "Si", "Si", "Si", "Si", "Si", "Ni", "Si", "Ta", "Si", "Si", "Si", "Si", "Si", "Si", "Si", "Si", "Si", "Si", "Si", "Si", "Si", "Si", "Si", "Si", "Si", "Si", "Si", "Si", "Si", "Si", "Si", "Si", "Si", "Si", "Si", "Si", "Si", "Si", "Si", "Si", "Si", "Si", "Si", "Si", "Si", "Si", "Si", "Si", "Si", "Si", "Si", "Si", "Si", "Si", "Si", "Si", "Si", "Si", "Si", "Si", "Si", "Si", "Si", "Si", "Si", "Si", "Si", "Si", "Si", "Si", "Si", "Si", "Si", "Si", "Si", "Si", "Si", "Si", "Si", "Si", "Si", "Si", "Ni", "Si", "Si", "Si", "Si", "Ni", "Si", "Si", "Si", "Ni", "Ni", "Ta", "Ta", "Ta", "Ta", "Ta", "Si", "Ta", "Ta", "Ni", "Ni", "Ni", "Ni", "Ta", "Ta", "Ta", "Ta", "Ta", "Ta", "Ta", "Ta", "Ni", "Ni", "Ni", "Ni", "Ta", "Ta", "Ta", "Ta", "Ta", "Ta", "Ta", "Ta", "Ni", "Ni", "Ni", "Ni", "Ta", "Ta", "Ta", "Ta", "Ta", "Ta", "Ta", "Ta", "Ni", "Ni", "Ni", "Ni", "Ta", "Ta"], "cartesian_positions_angstrom": [[0.386, -8.95, -15.04], [-3.46, -5.64, -14.979], [3.025, -7.756, -14.98], [-0.842, -4.418, -14.862], [2.308, -4.555, -14.527], [6.095, -7.936, -14.487], [2.601, -10.356, -14.408], [-1.264, -6.936, -14.344], [0.582, -0.789, -13.045], [0.641, -10.772, -13.082], [0.916, -6.499, -13.076], [4.653, -9.823, -12.895], [2.072, -8.927, -12.782], [3.85, -6.76, -12.545], [0.203, -3.254, -12.58], [2.665, -12.192, -12.565], [-0.854, -8.725, -12.477], [-1.698, -5.584, -12.162], [2.438, -4.588, -11.932], [6.187, -8.019, -11.729], [4.401, -4.374, -10.801], [-3.531, -6.989, -10.703], [1.61, -7.78, -10.777], [4.044, -11.19, -10.668], [0.622, -5.197, -10.763], [-1.527, -3.381, -10.621], [1.757, -3.018, -10.405], [-0.733, -7.205, -10.358], [2.848, -6.069, -10.051], [5.216, -6.575, -10.294], [3.858, -8.73, -10.023], [1.752, -10.06, -8.79], [1.861, -5.572, -7.547], [3.843, -13.321, -8.33], [3.93, -6.664, -8.155], [-1.891, -3.33, -8.275], [1.854, -3.286, -8.11], [-0.123, -6.752, -8.125], [5.827, -5.445, -7.513], [3.777, -8.919, -7.466], [-1.991, -5.545, -7.436], [0.042, -8.978, -7.442], [-0.05, -2.15, -7.405], [0.0, -2.221, -5.104], [5.77, -5.552, -5.104], [0.0, -8.883, -5.104], [-1.923, -5.552, -5.104], [3.846, -8.883, -5.104], [1.923, -5.552, -5.104], [-1.923, -7.773, -4.318], [3.846, -11.104, -4.318], [1.923, -7.773, -4.318], [0.0, -4.442, -4.318], [5.77, -7.773, -4.318], [3.846, -4.442, -4.318], [-1.923, -7.773, -1.963], [3.846, -11.104, -1.963], [1.923, -7.773, -1.963], [0.0, -4.442, -1.963], [5.77, -7.773, -1.963], [3.846, -4.442, -1.963], [0.0, -6.662, -1.178], [5.77, -9.993, -1.178], [3.846, -6.662, -1.178], [1.923, -3.331, -1.178], [0.0, 0.0, -1.178], [1.923, -9.993, -1.178], [0.0, -6.662, 1.178], [5.77, -9.993, 1.178], [3.846, -6.662, 1.178], [1.923, -3.331, 1.178], [0.0, 0.0, 1.178], [1.923, -9.993, 1.178], [1.923, -5.552, 1.963], [0.0, -2.221, 1.963], [5.77, -5.552, 1.963], [0.0, -8.883, 1.963], [-1.923, -5.552, 1.963], [3.846, -8.883, 1.963], [1.923, -5.552, 4.318], [0.0, -2.221, 4.318], [5.77, -5.552, 4.318], [0.0, -8.883, 4.318], [-1.923, -5.552, 4.318], [3.846, -8.883, 4.318], [3.846, -4.442, 5.104], [-1.923, -7.773, 5.104], [3.846, -11.104, 5.104], [1.923, -7.773, 5.104], [0.0, -4.442, 5.104], [5.77, -7.773, 5.104], [3.912, -11.14, 7.427], [0.042, -4.4, 7.44], [-2.029, -7.806, 7.444], [3.792, -4.483, 7.441], [1.908, -7.792, 7.496], [5.746, -7.715, 7.568], [-0.089, -6.672, 8.054], [1.94, -10.082, 8.085], [-1.885, -3.324, 8.248], [1.95, -3.317, 8.371], [3.844, -13.277, 8.442], [3.77, -6.649, 8.437], [-0.477, -6.72, 10.323], [2.119, -10.568, 10.336], [2.508, -7.034, 10.423], [0.405, -2.168, 10.613], [-1.641, -3.436, 10.598], [3.789, -5.244, 10.744], [4.321, -8.319, 10.878], [2.328, -3.33, 10.669], [1.16, -5.135, 10.868], [3.927, -12.78, 10.89], [0.363, -8.812, 10.946], [-1.67, -5.486, 11.737], [2.348, -8.99, 11.93], [6.428, -7.93, 12.38], [1.869, -11.564, 12.638], [-1.918, -7.964, 12.579], [4.485, -10.302, 12.723], [0.753, -6.855, 12.744], [2.675, -4.577, 12.884], [0.016, -3.723, 12.932], [3.78, -6.982, 13.032], [0.248, -9.418, 13.16], [4.126, -12.745, 13.26], [5.949, -6.591, 14.5], [2.082, -3.152, 14.466], [-1.41, -5.566, 14.571], [2.396, -8.932, 14.607], [5.526, -9.104, 14.975], [0.449, -1.245, 15.092], [1.69, -5.764, 15.064], [4.323, -4.561, 15.139], [-0.245, -8.012, 15.39], [3.57, -11.351, 15.402], [0.059, -3.739, 15.61], [3.91, -7.076, 15.642], [-1.965, -4.25, 16.833], [1.89, -7.575, 16.865], [2.192, -3.263, 17.082], [6.043, -6.596, 17.11], [-2.38, -6.738, 17.382], [1.474, -10.046, 17.412], [0.244, -5.555, 17.5], [4.106, -8.886, 17.489], [-0.472, -2.369, 17.819], [3.376, -5.696, 17.84], [3.682, -11.385, 18.032], [-0.164, -8.062, 18.035], [5.513, -5.226, 19.296], [1.667, -1.905, 19.273], [-1.873, -4.266, 19.462], [1.974, -7.595, 19.494], [5.08, -7.718, 19.82], [1.265, -4.412, 19.798], [-3.817, -6.562, 19.904], [0.039, -9.891, 19.929], [3.156, -10.019, 20.223], [-0.695, -6.705, 20.223], [3.468, -5.709, 20.487], [-0.393, -2.376, 20.438], [1.445, -6.232, 21.692], [5.281, -9.537, 21.637], [5.613, -5.224, 21.952], [1.745, -1.959, 21.902]]}}, {"contact_face": "(112)", "contact_strains_percent": [1.8, 0.7], "area_angstrom2": 89.7, "formula": "Ni27Si111Ta45", "electron_barrier_eV": 0.6, "hole_barrier_eV": 0.52, "interface_energy_J_per_m2": 0.25, "k_mesh": [4, 4, 1], "largest_force_eV_per_angstrom": 0.059, "relaxation_settled": true, "thickest_mixed_layer_angstrom": 2.1, "contact_atoms": 72, "contact_atoms_over_3.6_angstrom_from_the_semiconductors": 38, "structure_from_the_learned_potential": {"lattice_angstrom": [[-1.923, 9.993, 0.0], [-7.693, -6.662, 0.0], [2.564, 5.928, 35.857]], "species": ["Ta", "Ta", "Ta", "Ta", "Ni", "Ni", "Ni", "Ni", "Ta", "Ta", "Ta", "Ta", "Ta", "Ta", "Ta", "Si", "Ta", "Ni", "Ni", "Ni", "Ni", "Ta", "Si", "Si", "Si", "Si", "Si", "Si", "Ni", "Si", "Si", "Si", "Si", "Si", "Si", "Si", "Si", "Si", "Si", "Si", "Si", "Si", "Si", "Si", "Si", "Si", "Si", "Si", "Si", "Si", "Si", "Si", "Si", "Si", "Si", "Si", "Si", "Si", "Si", "Si", "Si", "Si", "Si", "Si", "Si", "Si", "Si", "Si", "Si", "Si", "Si", "Si", "Si", "Si", "Si", "Si", "Si", "Si", "Si", "Si", "Si", "Si", "Si", "Si", "Si", "Si", "Si", "Si", "Si", "Si", "Si", "Si", "Si", "Si", "Si", "Si", "Si", "Si", "Si", "Si", "Si", "Si", "Si", "Si", "Si", "Si", "Si", "Si", "Si", "Si", "Si", "Si", "Si", "Si", "Si", "Si", "Si", "Si", "Si", "Si", "Si", "Si", "Si", "Si", "Si", "Ni", "Si", "Ni", "Si", "Si", "Si", "Si", "Si", "Ni", "Ni", "Ta", "Si", "Ta", "Ni", "Ni", "Si", "Ta", "Ta", "Ta", "Ta", "Ta", "Ta", "Ni", "Ni", "Ni", "Ni", "Ta", "Ta", "Ta", "Ta", "Ta", "Ta", "Ta", "Ta", "Ta", "Ta", "Ni", "Ni", "Ni", "Ni", "Ta", "Ta", "Ta", "Ta", "Ta", "Ta", "Ta", "Ta", "Ni", "Ni", "Ni", "Ni", "Ta", "Ta", "Ta", "Ta", "Ta", "Ta"], "cartesian_positions_angstrom": [[-1.962, 1.182, -14.809], [-2.912, -1.562, -14.838], [-7.67, 0.165, -14.772], [-6.754, 2.836, -14.74], [-7.012, -5.587, -14.742], [-2.665, 6.916, -14.76], [-4.149, 2.738, -14.742], [-5.567, -1.436, -14.725], [-4.63, 5.29, -14.204], [-7.534, -3.128, -14.154], [-9.48, 2.284, -13.446], [-4.701, 0.599, -13.354], [-1.695, 5.709, -12.737], [-2.684, 3.095, -12.72], [-7.48, 4.769, -12.675], [-2.289, -0.341, -12.604], [-4.533, -2.466, -12.548], [-6.825, -1.112, -12.618], [-5.275, 3.306, -12.509], [-3.779, 7.316, -12.525], [-0.513, 1.371, -12.44], [-7.166, 1.532, -12.069], [-4.213, 5.159, -11.643], [-7.104, -3.257, -11.58], [-2.047, 7.78, -11.072], [-4.525, 1.807, -10.977], [-5.596, -0.39, -10.955], [-9.016, 3.372, -10.81], [-3.457, -0.431, -10.61], [-2.116, 1.398, -10.772], [-1.416, 3.987, -10.532], [-6.401, 3.61, -10.504], [-7.998, -0.417, -10.446], [-5.011, -3.898, -10.4], [-4.679, 7.237, -10.406], [-3.81, -0.059, -8.374], [-9.549, 3.369, -8.394], [-1.905, 1.109, -7.55], [-1.905, 3.39, -8.289], [-5.798, 3.329, -8.245], [-5.705, -3.392, -8.206], [-3.908, 6.735, -8.231], [-7.722, -0.056, -8.146], [-5.733, 1.073, -7.518], [-1.941, 7.818, -7.5], [-3.862, 4.478, -7.518], [-7.658, -2.277, -7.43], [-7.694, 4.418, -7.408], [-3.868, -2.192, -7.389], [-7.693, -2.221, -5.104], [-1.923, 7.773, -5.104], [-5.77, 1.11, -5.104], [-7.693, 4.442, -5.104], [-1.923, 1.11, -5.104], [-3.846, 4.442, -5.104], [-3.846, -2.221, -5.104], [-5.77, -1.11, -4.318], [-7.693, 2.221, -4.318], [-3.846, 2.221, -4.318], [-5.77, 5.552, -4.318], [-7.693, -4.442, -4.318], [-1.923, 5.552, -4.318], [-1.923, -1.11, -4.318], [-5.77, -1.11, -1.963], [-7.693, 2.221, -1.963], [-3.846, 2.221, -1.963], [-5.77, 5.552, -1.963], [-7.693, -4.442, -1.963], [-1.923, 5.552, -1.963], [-1.923, -1.11, -1.963], [-3.846, 0.0, -1.178], [-5.77, 3.331, -1.178], [-1.923, 3.331, -1.178], [-3.846, 6.662, -1.178], [-5.77, -3.331, -1.178], [-7.693, 0.0, -1.178], [-1.923, 9.993, -1.178], [-3.846, 0.0, 1.178], [-5.77, 3.331, 1.178], [-1.923, 3.331, 1.178], [-3.846, 6.662, 1.178], [-5.77, -3.331, 1.178], [-7.693, 0.0, 1.178], [-1.923, 9.993, 1.178], [-1.923, 1.11, 1.963], [-3.846, 4.442, 1.963], [-7.693, -2.221, 1.963], [-1.923, 7.773, 1.963], [-3.846, -2.221, 1.963], [-5.77, 1.11, 1.963], [-7.693, 4.442, 1.963], [-1.923, 1.11, 4.318], [-3.846, 4.442, 4.318], [-7.693, -2.221, 4.318], [-1.923, 7.773, 4.318], [-3.846, -2.221, 4.318], [-5.77, 1.11, 4.318], [-7.693, 4.442, 4.318], [-7.693, -4.442, 5.104], [-1.923, 5.552, 5.104], [-5.77, -1.11, 5.104], [-7.693, 2.221, 5.104], [-1.923, -1.11, 5.104], [-3.846, 2.221, 5.104], [-5.77, 5.552, 5.104], [-5.778, 5.53, 7.407], [-1.927, -1.067, 7.423], [-1.957, 5.587, 7.451], [-3.911, 2.257, 7.48], [-5.746, -1.15, 7.475], [-7.711, -4.482, 7.511], [-3.911, 6.722, 8.174], [-1.958, 3.379, 8.206], [-3.836, 0.02, 8.233], [-5.746, -3.396, 8.248], [-7.683, -0.08, 8.271], [-5.821, 3.385, 8.375], [-0.057, -0.047, 8.428], [-7.714, 2.203, 7.534], [-5.419, -4.24, 10.444], [-3.956, 7.072, 10.489], [-7.15, -0.7, 10.483], [-2.003, 3.677, 10.541], [-3.4, 0.26, 10.528], [-4.382, 4.738, 10.659], [-6.31, 3.662, 10.623], [-8.177, 2.298, 10.682], [-3.987, 2.49, 10.886], [-0.899, 0.119, 10.819], [-5.93, 1.352, 10.924], [-7.783, -4.32, 11.097], [-1.929, 6.608, 11.542], [-5.199, -1.789, 11.554], [-3.102, 4.494, 12.533], [-1.735, 8.835, 12.529], [-2.527, -1.249, 12.562], [-7.587, 3.856, 12.6], [-5.474, 6.107, 12.551], [-4.586, 0.422, 12.552], [-6.148, -3.781, 12.597], [-2.733, 2.066, 12.661], [-8.176, -2.14, 12.643], [-7.35, 0.507, 12.873], [-5.227, 2.962, 13.322], [-0.416, 1.239, 13.463], [-2.446, 6.604, 14.132], [-5.321, -1.667, 14.162], [-4.38, 4.964, 14.678], [-2.946, 9.09, 14.725], [-7.258, -3.34, 14.761], [-5.772, 0.848, 14.766], [-2.2, 3.42, 14.858], [-7.972, 2.41, 14.86], [-3.151, 0.669, 14.849], [-7.028, 5.101, 14.858], [-4.896, 7.469, 15.407], [-7.78, -0.839, 15.47], [-0.204, 1.194, 16.255], [-5.003, 2.883, 16.213], [-5.738, -3.011, 16.887], [-2.862, 5.302, 16.87], [-2.15, -0.484, 16.883], [-6.955, 1.209, 16.884], [-0.7, 3.717, 16.894], [-5.499, 5.385, 16.873], [-1.953, 7.938, 16.889], [-4.82, -0.384, 16.891], [-7.467, 3.725, 17.55], [-2.67, 2.054, 17.55], [-4.696, 7.422, 18.334], [-7.593, -0.895, 18.329], [-0.632, -0.14, 18.995], [-5.427, 1.541, 18.978], [-6.651, 5.765, 18.989], [-1.864, 4.098, 18.988], [-3.285, -0.053, 19.0], [-8.108, 1.613, 18.991], [-4.511, 4.18, 18.996], [-7.397, -4.168, 18.974], [-2.377, 6.612, 19.662], [-5.232, -1.71, 19.615], [-7.302, 3.658, 20.414], [-2.498, 2.006, 20.441]]}, "structure_relaxed_in_r2scan": {"lattice_angstrom": [[-1.923, 9.993, 0.0], [-7.693, -6.662, 0.0], [2.596, 5.941, 35.866]], "species": ["Ta", "Ta", "Ta", "Ta", "Ni", "Ni", "Ni", "Ni", "Ta", "Ta", "Ta", "Ta", "Ta", "Ta", "Ta", "Si", "Ta", "Ni", "Ni", "Ni", "Ni", "Ta", "Si", "Si", "Si", "Si", "Si", "Si", "Ni", "Si", "Si", "Si", "Si", "Si", "Si", "Si", "Si", "Si", "Si", "Si", "Si", "Si", "Si", "Si", "Si", "Si", "Si", "Si", "Si", "Si", "Si", "Si", "Si", "Si", "Si", "Si", "Si", "Si", "Si", "Si", "Si", "Si", "Si", "Si", "Si", "Si", "Si", "Si", "Si", "Si", "Si", "Si", "Si", "Si", "Si", "Si", "Si", "Si", "Si", "Si", "Si", "Si", "Si", "Si", "Si", "Si", "Si", "Si", "Si", "Si", "Si", "Si", "Si", "Si", "Si", "Si", "Si", "Si", "Si", "Si", "Si", "Si", "Si", "Si", "Si", "Si", "Si", "Si", "Si", "Si", "Si", "Si", "Si", "Si", "Si", "Si", "Si", "Si", "Si", "Si", "Si", "Si", "Si", "Si", "Si", "Ni", "Si", "Ni", "Si", "Si", "Si", "Si", "Si", "Ni", "Ni", "Ta", "Si", "Ta", "Ni", "Ni", "Si", "Ta", "Ta", "Ta", "Ta", "Ta", "Ta", "Ni", "Ni", "Ni", "Ni", "Ta", "Ta", "Ta", "Ta", "Ta", "Ta", "Ta", "Ta", "Ta", "Ta", "Ni", "Ni", "Ni", "Ni", "Ta", "Ta", "Ta", "Ta", "Ta", "Ta", "Ta", "Ta", "Ni", "Ni", "Ni", "Ni", "Ta", "Ta", "Ta", "Ta", "Ta", "Ta"], "cartesian_positions_angstrom": [[-1.942, 1.13, -14.794], [-2.892, -1.609, -14.851], [-7.658, 0.127, -14.766], [-6.728, 2.82, -14.736], [-6.992, -5.617, -14.772], [-2.642, 6.872, -14.792], [-4.125, 2.695, -14.766], [-5.557, -1.464, -14.753], [-4.582, 5.244, -14.225], [-7.508, -3.181, -14.17], [-9.47, 2.238, -13.468], [-4.685, 0.566, -13.378], [-1.662, 5.681, -12.744], [-2.67, 3.086, -12.727], [-7.473, 4.734, -12.679], [-2.295, -0.447, -12.609], [-4.515, -2.476, -12.564], [-6.807, -1.16, -12.644], [-5.267, 3.31, -12.521], [-3.748, 7.263, -12.545], [-0.484, 1.303, -12.496], [-7.16, 1.482, -12.089], [-4.207, 5.151, -11.66], [-7.105, -3.283, -11.626], [-2.023, 7.77, -11.095], [-4.524, 1.766, -11.061], [-5.614, -0.409, -10.972], [-9.019, 3.336, -10.818], [-3.498, -0.376, -10.599], [-2.07, 1.307, -10.901], [-1.405, 3.949, -10.53], [-6.368, 3.58, -10.519], [-7.993, -0.468, -10.454], [-5.042, -3.898, -10.426], [-4.695, 7.238, -10.45], [-3.838, -0.034, -8.354], [-9.556, 3.388, -8.402], [-1.917, 1.11, -7.538], [-1.915, 3.395, -8.275], [-5.819, 3.349, -8.241], [-5.713, -3.374, -8.205], [-3.911, 6.745, -8.257], [-7.743, -0.042, -8.155], [-5.754, 1.09, -7.51], [-1.954, 7.837, -7.497], [-3.87, 4.492, -7.513], [-7.669, -2.26, -7.425], [-7.707, 4.437, -7.398], [-3.867, -2.178, -7.396], [-7.693, -2.221, -5.104], [-1.923, 7.773, -5.104], [-5.77, 1.11, -5.104], [-7.693, 4.442, -5.104], [-1.923, 1.11, -5.104], [-3.846, 4.442, -5.104], [-3.846, -2.221, -5.104], [-5.77, -1.11, -4.318], [-7.693, 2.221, -4.318], [-3.846, 2.221, -4.318], [-5.77, 5.552, -4.318], [-7.693, -4.442, -4.318], [-1.923, 5.552, -4.318], [-1.923, -1.11, -4.318], [-5.77, -1.11, -1.963], [-7.693, 2.221, -1.963], [-3.846, 2.221, -1.963], [-5.77, 5.552, -1.963], [-7.693, -4.442, -1.963], [-1.923, 5.552, -1.963], [-1.923, -1.11, -1.963], [-3.846, 0.0, -1.178], [-5.77, 3.331, -1.178], [-1.923, 3.331, -1.178], [-3.846, 6.662, -1.178], [-5.77, -3.331, -1.178], [-7.693, 0.0, -1.178], [-1.923, 9.993, -1.178], [-3.846, 0.0, 1.178], [-5.77, 3.331, 1.178], [-1.923, 3.331, 1.178], [-3.846, 6.662, 1.178], [-5.77, -3.331, 1.178], [-7.693, 0.0, 1.178], [-1.923, 9.993, 1.178], [-1.923, 1.11, 1.963], [-3.846, 4.442, 1.963], [-7.693, -2.221, 1.963], [-1.923, 7.773, 1.963], [-3.846, -2.221, 1.963], [-5.77, 1.11, 1.963], [-7.693, 4.442, 1.963], [-1.923, 1.11, 4.318], [-3.846, 4.442, 4.318], [-7.693, -2.221, 4.318], [-1.923, 7.773, 4.318], [-3.846, -2.221, 4.318], [-5.77, 1.11, 4.318], [-7.693, 4.442, 4.318], [-7.693, -4.442, 5.104], [-1.923, 5.552, 5.104], [-5.77, -1.11, 5.104], [-7.693, 2.221, 5.104], [-1.923, -1.11, 5.104], [-3.846, 2.221, 5.104], [-5.77, 5.552, 5.104], [-5.758, 5.547, 7.405], [-1.908, -1.076, 7.424], [-1.911, 5.609, 7.461], [-3.876, 2.267, 7.478], [-5.734, -1.139, 7.474], [-7.684, -4.478, 7.499], [-3.882, 6.719, 8.19], [-1.919, 3.387, 8.195], [-3.814, 0.024, 8.222], [-5.727, -3.385, 8.249], [-7.638, -0.053, 8.331], [-5.788, 3.4, 8.344], [-0.044, -0.04, 8.421], [-7.693, 2.213, 7.533], [-5.438, -4.28, 10.445], [-3.977, 7.019, 10.531], [-7.05, -0.749, 10.559], [-2.071, 3.646, 10.523], [-3.391, 0.285, 10.525], [-4.477, 4.687, 10.636], [-6.405, 3.606, 10.583], [-8.238, 2.148, 10.713], [-4.023, 2.468, 10.929], [-0.875, 0.12, 10.838], [-5.966, 1.377, 11.034], [-7.825, -4.319, 11.114], [-1.91, 6.697, 11.522], [-5.11, -1.812, 11.553], [-3.175, 4.461, 12.52], [-1.784, 8.882, 12.572], [-2.533, -1.241, 12.54], [-7.645, 3.842, 12.591], [-5.518, 6.094, 12.56], [-4.581, 0.417, 12.582], [-6.189, -3.778, 12.581], [-2.763, 2.07, 12.679], [-8.261, -2.13, 12.616], [-7.377, 0.514, 12.942], [-5.285, 2.965, 13.334], [-0.44, 1.266, 13.494], [-2.494, 6.622, 14.097], [-5.374, -1.687, 14.156], [-4.41, 4.975, 14.676], [-2.971, 9.093, 14.754], [-7.291, -3.344, 14.772], [-5.79, 0.821, 14.809], [-2.232, 3.423, 14.863], [-8.004, 2.414, 14.868], [-3.176, 0.658, 14.852], [-7.06, 5.108, 14.836], [-4.928, 7.476, 15.392], [-7.829, -0.845, 15.453], [-0.232, 1.18, 16.262], [-5.021, 2.877, 16.206], [-5.744, -3.03, 16.9], [-2.884, 5.311, 16.873], [-2.167, -0.491, 16.888], [-6.966, 1.193, 16.882], [-0.709, 3.713, 16.891], [-5.506, 5.374, 16.858], [-1.97, 7.931, 16.893], [-4.824, -0.417, 16.914], [-7.465, 3.702, 17.546], [-2.685, 2.045, 17.549], [-4.68, 7.404, 18.318], [-7.583, -0.904, 18.332], [-0.617, -0.154, 18.983], [-5.405, 1.512, 18.969], [-6.624, 5.739, 18.984], [-1.851, 4.077, 18.98], [-3.257, -0.07, 19.006], [-8.088, 1.592, 18.996], [-4.491, 4.162, 18.978], [-7.38, -4.183, 18.963], [-2.344, 6.575, 19.631], [-5.191, -1.73, 19.602], [-7.229, 3.614, 20.424], [-2.426, 1.976, 20.441]]}}], "notes_on_the_results": {"notes": ["the chemical potentials given are in the middle of the range that the two crystals allow; the search could add or remove atoms at those, as if from a reservoir, and the interface energy includes what that gained; had the two crystals been their only source, with pure elements left over, the same cells would give about 0.4 J/m², or less if those elements reacted in turn", "in all of its cells the two crystals have mixed, so the interface isn't abrupt: the barrier there is that of the mixed layer found, and not of the contact's own crystal and face, and the interface energy includes the heat of that reaction, as far as this thin cell and short search let it go"]}, "run_times": ["structure search with the learned potential PET-MAD, 5 runs (166 to 193 atoms): 605 to 1,002 s each on 16 vCPUs (AMD EPYC).", "r²SCAN relaxation in our DFT code, 4 runs (166 to 193 atoms): 238 to 675 s each on 16 vCPUs (AMD EPYC, Intel Xeon).", "r²SCAN single point in our DFT code (193 atoms): 668 s on 60 vCPUs (AMD EPYC).", "r²SCAN single point in our DFT code, 3 runs (166 to 183 atoms): 211 to 232 s each on 16 vCPUs (AMD EPYC)."]}